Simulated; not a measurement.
{"formula": "CaTiIr2Ge", "space_group": "I-4m2", "property": "relaxed structure and formation energy", "method": {"name": "r²SCAN", "program": "dft", "known_error": "On alloys and other crystals with few anions or none in our tests, it missed measured formation enthalpies by 0.05 eV per atom and volumes by 1.5% on average. Its competing phases and elements may have used any of our builds. Put on one zero, their energies agreed within 0.13 meV per atom in nine of ten, but about one magnetic run in fifty ended in another state."}, "notes": ["A learned potential took the relaxation's first steps, and DFT finished it. No distortion of lower symmetry was looked for, except any that an order of spins or orbitals brings, so the crystal may be unstable against one.", "The values with spin–orbit coupling rest on a further run, with no atom moved. All the others leave it out.", "The hull is built from a list of measured and predicted phases of these elements, in the same method. Most of those were relaxed by a learned potential and then loosely by DFT, which in a few left the potential's cell as it was.", "In our tests the cohesive energies of 22 transition metals missed by 0.4 eV per atom on average, and a compound carries its elements' errors in proportion.", "The states at the Fermi level are averaged over about 0.1 eV.", "Our list of phases has no other structure of this formula, so none was compared."], "values": {"formation_energy_eV_per_atom": -0.752, "energy_above_hull_meV_per_atom": 85, "cohesive_energy_eV_per_atom": 5.73, "band_gap_eV": 0.0, "states_at_fermi_level_per_eV_per_atom": 0.65, "unenhanced_sommerfeld_coefficient_mJ_per_K2_per_mol_of_atoms": 1.53, "density_g_per_cm3": 9.79, "volume_Å3_per_atom": 18.48, "magnetic_order": "none", "formation_energy_with_spin_orbit_eV_per_atom": -0.743, "band_gap_with_spin_orbit_eV": 0.0, "states_at_fermi_level_with_spin_orbit_per_eV_per_atom": 0.56, "dimensions_of_bonding": 3, "is_polar": false, "nearest_neighbours_Å": {"Ir–Ge": 2.53, "Ti–Ir": 2.53, "Ca–Ir": 3.14}, "neighbours": {"Ca": "8 Ir at 3.14 Å, 4 Ti at 3.47 Å and 4 Ge at 3.47 Å", "Ti": "4 Ir at 2.53 Å, 4 Ge at 2.87 Å and 4 Ca at 3.47 Å [distorted cuboctahedron]", "Ir": "2 Ti at 2.53 Å, 2 Ge at 2.53 Å, 1 Ir at 2.59 Å and 4 Ca at 3.14 Å", "Ge": "4 Ir at 2.53 Å, 4 Ti at 2.87 Å and 4 Ca at 3.47 Å [distorted cuboctahedron]"}, "lowest_mixture_of_other_formulas": [{"formula": "Ti3Ir4", "space_group": "P-1", "share_of_atoms": 0.467, "formation_energy_eV_per_atom": -0.93, "structure_is_by_analogy": true}, {"formula": "Ca2IrGe2", "space_group": "C2/m", "share_of_atoms": 0.333, "formation_energy_eV_per_atom": -0.756, "structure_is_from": "OQMD"}, {"formula": "Ca3Ir4Ge4", "space_group": "I-43m", "share_of_atoms": 0.122, "formation_energy_eV_per_atom": -0.747, "structure_is_from": "the Materials Project"}, {"formula": "Ca3Ir2Ge2", "space_group": "Pbcm", "share_of_atoms": 0.078, "formation_energy_eV_per_atom": -0.767, "structure_is_from": "Alexandria"}], "energy_above_that_mixture_meV_per_atom": 85}, "structure": {"cell": {"a": 4.053, "c": 11.252}, "sites": [["Ca", "2a", 0, 0, 0], ["Ti", "2c", 0, 0.5, 0.25], ["Ir", "4e", 0, 0, 0.3851], ["Ge", "2d", 0, 0.5, 0.75]], "relaxed_in": "r²SCAN", "before_relaxation": {"source": "a calculated one from the Open Quantum Materials Database", "space_group": "I-4m2", "cell": {"a": 4.076, "c": 11.318}, "sites": [["Ca", "2a", 0, 0, 0], ["Ti", "2c", 0, 0.5, 0.25], ["Ir", "4e", 0, 0, 0.3852], ["Ge", "2d", 0, 0.5, 0.75]]}}, "notes_on_the_results": {"notes": ["The formation energy is relative to fcc Ca, ω-Ti (lower in r²SCAN than its usual form), fcc Ir and diamond Ge.", "No lower state came from starting with parallel or opposed spins."]}, "run_times": {"relaxation_and_ground_state": ["The learned potential PET-MAD, first guess at the structure, which DFT may not use (5 atoms): 14 s on 4 vCPUs (AMD EPYC).", "r²SCAN single point, 10 runs: from 7 s (5 atoms, 400 k-points, light settings) to 27 s (10 atoms, 200 k-points, spin-polarised, light settings) on 4 vCPUs (AMD EPYC), summing to 2.1 min.", "r²SCAN single point (10 atoms, 288 k-points, spin-polarised, light settings): 14 s on 16 vCPUs (AMD EPYC).", "r²SCAN relaxation (5 atoms, 400 k-points, 6 steps): 18 s on 4 vCPUs (AMD EPYC).", "r²SCAN single point with band energies (5 atoms, 512 k-points, bands at 187 k-points): 18 s on 4 vCPUs (AMD EPYC).", "r²SCAN single point with density of states (5 atoms, 243 k-points, 1,944-point k-mesh for the density of states): 21 s on 4 vCPUs (AMD EPYC).", "r²SCAN+SOC single point with density of states (5 atoms, 243 k-points, 1,944-point k-mesh for the density of states): 18 s on 16 vCPUs (AMD EPYC).", "Together these used 22 vCPU-minutes."]}}